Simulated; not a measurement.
{"formula": "BaSrZrS4", "space_group": "I4mm", "property": "effective masses", "method": {"name": "r²SCAN+rVV10 without spin–orbit coupling or phonons, as the bare bands' conductivity masses, averaged over each edge's carriers at 300 K", "program": "The DFT code and BoltzTraP2 26.3.1", "known_error": "In our tests against HSE06 with spin–orbit coupling, r²SCAN's mean masses were 8% off for the electrons of 12 semiconductors and 13% off for the holes of nine, which were mostly too light."}, "notes": ["A carrier's mass is the harmonic mean over directions.", "The distance to the next band is the least at one k-point, among the states within 0.1 eV of the edge.", "Values are capped at 50 mₑ. A heavier mass is only rough, and the interpolation's noise can make it far too light.", "Coordinates of k are in the reciprocal axes of the conventional cell."], "caution": "The crystal's structure or ground state is in some doubt; see the notes after the results.", "values": {"electron_mass_mₑ": 0.29, "electron_masses_by_direction_mₑ": {"in the ab plane": 0.19, "along c": "over 50"}, "electron_density_of_states_mass_mₑ": 0.95, "effective_density_of_conduction_states_at_300_K_per_cm3": 2.3e+19, "conduction_bottom_at": "Γ", "distance_to_the_next_conduction_band_eV": 0.98, "hole_mass_mₑ": 0.91, "hole_masses_by_direction_mₑ": {"in the ab plane": 1.4, "along c": 0.53}, "hole_density_of_states_mass_mₑ": 2.0, "effective_density_of_valence_states_at_300_K_per_cm3": 6.9e+19, "valence_top_at": "zone-boundary point k = (0.5, 0.5, 0)", "distance_to_the_next_valence_band_eV": 0.2}, "structure": {"cell": {"a": 4.936, "c": 15.425}, "sites": [["Ba", "2a", 0, 0, 0], ["Sr", "2a", 0, 0, 0.2826], ["Zr", "2a", 0, 0, 0.6416], ["S", "2a", 0, 0, 0.4734], ["S", "2a", 0, 0, 0.8065], ["S", "4b", 0, 0.5, 0.1445]], "relaxed_in": "r²SCAN+rVV10", "starting_structure": "a calculated one from the Alexandria database"}, "ground_state": {"method": "r²SCAN+rVV10", "program": "dft", "energy_above_hull_meV_per_atom": 84, "magnetic_order": "none"}, "notes_on_the_results": {"notes": ["Electrons, whose edge lies at Γ: 0.19 mₑ in the ab plane and 600 along c, with a harmonic mean of 0.29. Their density-of-states mass, with all bands and valleys, is 0.95 mₑ. At the edge's own wavevector, the next band lies 1.07 eV higher. Among the states within 0.1 eV of the edge, that vertical distance falls to about 0.98 eV.", "The remaining notes are on the crystal's structure and ground state.", "At its size, the gap in r²SCAN+rVV10 is typically 20 to 40% too narrow, by our tests, and can be under half the real one."]}, "run_times": {"this_property": ["r²SCAN+rVV10 single point with band energies, 2 runs (7 atoms, 147 k-points): 13 s (bands at 1 k-point) and 16 s (bands at 38 k-points) on 4 vCPUs (Intel Xeon).", "r²SCAN+rVV10 single point with band energies, 5 runs (7 atoms, 147 k-points): from 9 s (bands at 320 k-points) to 16 s (bands at 250 k-points) on 16 vCPUs, summing to 61 s.", "BoltzTraP2, band interpolation and Boltzmann transport (7 atoms, 4 bands, 664 irreducible k-points): 16 s on 4 vCPUs (AMD EPYC).", "Together these used 19 vCPU-minutes."]}}